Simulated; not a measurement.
{"formula": "BaGa2I4", "space_group": "C2/m", "property": "refractive index and optical absorption", "method": {"name": "r²SCAN+rVV10 by independent particles, moved to HSE06's gap, without excitons, local fields, phonons or spin–orbit coupling", "program": "dft", "known_error": "In our tests on 54 crystals with direct gaps over 1.2 eV, it missed the refractive index measured below the gap by 3% on average, while Abbe numbers were about a quarter too high, and absorption near the edge was often only half the measured."}, "notes": ["If p, d or f levels of I form a band edge, spin–orbit coupling mixes them, which can brighten a weak or forbidden transition, though not one that parity forbids, and can shrink the spread between polarisations.", "The onsets share the error of HSE06's gap. In our tests on 31 oxides and halides of Zn, Cd, Ga, In, Ge, Sn or Sb, HSE06's gap was nearly always narrower than the measured one, by 0.55 eV on average.", "Coordinates of k are in the reciprocal axes of the conventional cell.", "The remaining notes are on the crystal's structure and ground state.", "The gap of a halide in r²SCAN+rVV10 is typically 25 to 35% too narrow, by our tests."], "caution": "Some of these results are doubtful; see the notes after them.", "structure": {"cell": {"a": 17.316, "b": 4.906, "c": 7.741, "beta": 115.2}, "sites": [["Ba", "2a", 0, 0, 0], ["Ga", "4i", 0.2671, 0, 0.2918], ["I", "4i", 0.1245, 0, 0.4843], ["I", "4i", 0.3667, 0, 0.0232]], "relaxed_in": "r²SCAN+rVV10", "starting_structure": "a calculated one from the Alexandria database"}, "values": {"refractive_index_at_long_wavelengths": 2.21, "electronic_permittivity": 4.9, "refractive_index_at_589_nm": 2.35, "refractive_index_at_589_nm_by_polarisation": {"nearly perpendicular to the ab plane": 2.3, "at 4° from a": 2.38, "along b": 2.38}, "birefringence_at_long_wavelengths": 0.071, "birefringence_at_589_nm": 0.082, "abbe_number": 11, "onset_of_direct_absorption_at_1_per_μm_eV": 3.3, "onset_above_band_gap_eV": 0.37, "onset_of_direct_absorption_at_10_per_μm_eV": 3.73, "direct_absorption_at_589_nm_per_μm": 0, "efficiency_of_an_ideal_solar_cell_0.5_μm_thick_by_direct_absorption_percent": 2.7}, "ground_state": {"method": "r²SCAN+rVV10", "program": "dft", "energy_above_hull_meV_per_atom": 140, "magnetic_order": "none"}, "notes_on_the_results": {"notes": ["Every transition is moved up by 0.42 eV, which makes the least direct gap 2.98 eV, as in HSE06. The band gap in HSE06 is 2.93 eV, and without phonons nothing is absorbed between the two.", "The transition across r²SCAN+rVV10's least direct gap, at the zone-boundary point k = (1, 0, 0), is weak: its Kane energy 2|p|²/m is 0.53 eV, as a mean over polarisations. The first transition at that point whose mean Kane energy is 1 eV or more lies 1.01 eV higher.", "Direct absorption that is under 1 per μm, but can still matter in a thick piece, begins at the least direct gap of 2.98 eV.", "Some polarisation reaches 1 per μm at 3.05 eV, and at 3.62 eV all of them do, a spread of 0.58 eV. The first polarisation lies perpendicular to the bc plane and the last along b, 90° apart.", "Up to 10 eV, the mean ε₂, smoothed by 0.1 eV, has peaks of 11 at 5.2 eV and 3.6 at 8.3 eV.", "Sunlight (AM1.5G) offers 2.2 mA/cm² above the band gap of 2.93 eV, of which a film 500 nm thick on a mirror, with no reflection at its front, absorbs 1.1. With only the radiative loss of a perfect absorber with that gap, a film's efficiency would be 2.7%.", "Spin–orbit coupling, which is left out, narrows the least direct gap by 0.10 eV, and may move the onsets by as much."]}, "run_times": {"this_property": ["HSE06 single point with band energies (7 atoms, 36 k-points, bands at 5 k-points): 35 s on 16 vCPUs (Intel Xeon).", "r²SCAN+rVV10 single point with independent-particle optics (7 atoms, 60 k-points, 30-point k-mesh for the optics, 107 bands, k·p interpolation between the k-points): 79 s on 4 vCPUs (Intel Xeon).", "r²SCAN+rVV10 single point with independent-particle optics (7 atoms, 60 k-points, 1 k-point for the optics, 25 empty bands): 39 s on 4 vCPUs (Intel Xeon).", "Together these used 17 vCPU-minutes."]}}